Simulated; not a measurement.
{"formula": "Ta3Au", "space_group": "Pm-3n", "property": "surface energy and work function", "of": {"face": "(1 1 0)", "termination": "half a plane of Au, with Ta at 0.92 Å beneath it as cut"}, "method": {"name": "r²SCAN on a slab", "program": "dft", "known_error": "In our r²SCAN tests, work functions were 0.2 eV too low on average and up to 0.7 (37 faces of 16 crystals), and five elements' mean surface energies within 21% of measurement; compounds' are untested."}, "notes": ["The surface stress is rough: in our test on one face of a metal, it went from 0.8 to 1.9 N/m with the mesh and the thickness.", "The cut leaves half of one plane on each side, and a face that ends in a whole plane can have very different values.", "The slab is bare and stoichiometric. A learned potential (PET-OMat) chose its cut and starting positions, from which r²SCAN relaxed it. A reconstruction may have been missed, and no other thickness was tried.", "The values leave out spin–orbit coupling."], "caution": "The crystal's structure or ground state is in some doubt; see the notes after the results.", "values": {"surface_energy_J_per_m2": 2.63, "work_function_eV": 4.44, "tensile_surface_stress_averaged_over_directions_N_per_m": 2.3, "outer_atoms_move_out_from_slab_middle_A": {"Au": -0.24}}, "structure": {"cell": {"a": 5.21}, "sites": [["Ta", "6c", 0.25, 0, 0.5], ["Au", "2a", 0, 0, 0]], "relaxed_in": "r²SCAN", "starting_structure": "a measured one from the Crystallography Open Database", "slab": {"atoms": 24, "thickness_A": 11.1, "surface_cell": {"a": 5.21, "b": 7.37, "gamma": 90.0}}}, "ground_state": {"method": "r²SCAN", "program": "dft", "energy_above_hull_meV_per_atom": 54, "magnetic_order": "ferromagnetic", "kind_of_order_is_decided_in_this_method": false}, "notes_on_the_results": {"notes": ["The slab loses the crystal's weak moments, of up to 0.07 μB, so its energy is counted from the crystal without them.", "The cut breaks 31.3 Ta–Au (2.91 Å) and 26.0 Ta–Ta (2.61 to 3.19 Å) bonds per nm², for the two new faces together.", "Another cut of this face gives 2.7 J/m², as the mean of its two sides.", "The remaining notes are on the crystal's structure and ground state.", "The magnetic order is undecided, since the lowest states are too close to rank with confidence. DFT often gives a metal weak moments that the real one lacks, so this one's may not be real."]}, "run_times": {"this_property": ["The learned potential PET-OMat, first guess at the structure, which DFT may not use (8 atoms): 9 s on 4 vCPUs (Intel Xeon).", "The learned potential PET-OMat, screening and relaxations of candidate slabs, 4 runs (at most 96 atoms): from 36 s (1 face) to 2.4 min (8 faces) on 16 vCPUs, summing to 4.3 min.", "r²SCAN relaxation in a fixed cell, 10 runs (spin-polarised, cell with vacuum): from 3.2 min (16 atoms, 49 k-points, 5 steps) to 21 min (32 atoms, 25 k-points, 6 steps) on 16 vCPUs, summing to 2.0 h.", "r²SCAN single point, 9 runs: from 58 s (24 atoms, 88 k-points, cell with vacuum) to 6.9 min (32 atoms, 64 k-points, spin-polarised, cell with vacuum) on 16 vCPUs (AMD EPYC), summing to 22 min.", "r²SCAN single point, 6 runs (8 atoms): from 48 s (1,584 k-points) to 5.5 min (1,584 k-points, spin-polarised) on 4 vCPUs (AMD EPYC), summing to 16 min.", "Together these used 40 vCPU-hours.", "These runs were for 5 cuts of its faces together."]}}